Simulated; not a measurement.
{"material": "amorphous Mg₀.₆Zr₀.₄O₁.₄ on monolayer MoS₂", "family": "amorphous insulators on monolayer channels", "design": {"channel": "MoS2", "host": "Mg", "guest": "Zr", "share": 0.4, "nitrogen": 0}, "what": "one periodic stack of amorphous Mg₀.₆Zr₀.₄O₁.₄ and monolayer MoS₂, with two interfaces", "formula": "Mg31Mo12Zr21H8O77S24", "method": "A stack is periodic, with one perfect trigonal prismatic sheet of 12 formula units between the two faces of a film of the insulator. The film was melted and quenched alone by the learned potential PET-MAD, with every mass set to 25 u, and four hydrogens on each face, which extra anions balance (two H₂O in an oxide). Restraints kept it within 21 Å, the anions apart, and each hydrogen on an anion near its face. That potential, with D3's dispersion, laid the sheet on the film and set the stack's height. Then r²SCAN+rVV10 relaxed its atoms for up to about eight steps at Γ, and r²SCAN at one other k-point lined up the sheet and the film's middle by the potentials at their atoms. The insulator's edges are medians over 6 cells of the glass alone, which PET-MAD quenched and r²SCAN relaxed. They are from PBE0 with 1/ε∞ of exact exchange, in one snapshot of PET-MAD's zero-point and 300 K vibrations. The sheet is cut from the 2H crystal, as r²SCAN+rVV10 relaxes that. Its edges are the free sheet's in HSE06, each moved as spin–orbit coupling moves r²SCAN's. The code is our DFT code, but for the crystal, the spin–orbit shifts and the glass's ε∞, which are VASP's.", "check_against_measurements": {"summary": "This method failed its check, against 20 barriers for holes by photoemission on MoS₂ and WS₂ of one or more layers. A change of insulator was 1.31 eV off (root mean square), where 0.5 was allowed and predicting no change gives 1.28. The values were 1.0 eV off, and the worst, one each of TiO₂ and ZnO, 2.5 eV. Three changes of channel on silica were 0.95 eV off, against 0.57. Six conduction edges by internal photoemission were from 0.4 eV too low to 1.4 eV too high. These figures are from before hydrogen was tethered to the anions in the melt. The channel's gap, which the barrier for electrons subtracts, is unchecked, as are the density, the permittivity and the bonds.", "properties": {}}, "caveats": ["The barriers rest on the dipoles of the film's faces, which the potential and the assumed amount of hydrogen set, and the standard errors leave that out. The potential feels no long-range field, and nothing keeps a film unpolarised. So a stack's barriers are for the film's middle, between faces whose own can differ by 2 eV. An insulator that is grown on a sheet may meet it quite differently, and its screening of the sheet's gap isn't included.", "A stack has a gap if r²SCAN gives it over 0.3 eV at its one k-point. The others are averaged in, and the mean is unsound if they are the majority.", "By our own rule, a cell is partly crystallised if its cations' strongest Bragg peak is over half a perfect crystal's. Glassy ones have 0.15 to 0.4 of it, and some lie between.", "The hybrid's gaps of these glasses can miss those of real films by about 2 eV either way. Silica's is 9.9 eV against a measured 8.9 (Afanas'ev and Stesmans, 2000).", "The quick quench leaves defects in some films, such as molecules of water, or silicon with under four anions."], "this_stack": {"electron_barrier_ev": 2.656, "hole_barrier_ev": 1.272, "r2scan_gap_at_one_k_point_ev": 1.699}, "mean_of_all_stacks": {"electron_barrier_ev": 2.899, "hole_barrier_ev": 1.03, "percent_with_a_gap": 100.0}, "partly_crystallised": false, "strongest_bragg_peak_of_the_cations": 0.262, "closest_pair_across_without_hydrogen": {"atoms": "S–O", "angstrom": 2.92}, "hydrogens_on_no_anion": 0, "quench_ps": 14.7, "structure_from_learned_potential": {"lattice_angstrom": [[11.0, 0.0, 0.0], [-5.5, 9.526, 0.0], [0.0, 0.0, 25.163]], "sites_fractional": [["Mo", 0.1865, 0.6833, 0.0562], ["S", 0.8545, 0.3507, 0.994], ["S", 0.8554, 0.3515, 0.1177], ["Mo", 0.3538, 0.0171, 0.0558], ["S", 0.021, 0.6829, 0.9939], ["S", 0.02, 0.6842, 0.1175], ["Mo", 0.1872, 0.1837, 0.0554], ["S", 0.8555, 0.8512, 0.9932], ["S", 0.8558, 0.8522, 0.115], ["Mo", 0.3541, 0.5172, 0.0553], ["S", 0.0219, 0.1849, 0.9935], ["S", 0.0217, 0.1842, 0.1173], ["Mo", 0.5203, 0.8504, 0.0557], ["S", 0.1868, 0.5174, 0.994], ["S", 0.1874, 0.5167, 0.1175], ["Mo", 0.521, 0.3508, 0.0555], ["S", 0.1882, 0.0175, 0.9936], ["S", 0.1869, 0.0174, 0.1173], ["Mo", 0.6879, 0.6836, 0.0546], ["S", 0.3544, 0.3503, 0.9936], ["S", 0.3541, 0.3507, 0.1171], ["Mo", 0.8564, 0.0191, 0.0551], ["S", 0.5204, 0.6846, 0.9933], ["S", 0.5226, 0.6846, 0.1166], ["Mo", 0.6884, 0.1851, 0.0559], ["S", 0.3524, 0.8493, 0.9944], ["S", 0.354, 0.8506, 0.1178], ["Mo", 0.8545, 0.5171, 0.0558], ["S", 0.521, 0.184, 0.9941], ["S", 0.5213, 0.1856, 0.1172], ["Mo", 0.0221, 0.8503, 0.0551], ["S", 0.688, 0.5161, 0.9935], ["S", 0.6876, 0.518, 0.1172], ["Mo", 0.0208, 0.3499, 0.0557], ["S", 0.6884, 0.018, 0.9948], ["S", 0.6886, 0.0176, 0.1173], ["O", 0.3487, 0.3736, 0.8323], ["Mg", 0.63, 0.8105, 0.3872], ["O", 0.4486, 0.2587, 0.5476], ["O", 0.9802, 0.7068, 0.3045], ["Mg", 0.9581, 0.1811, 0.6118], ["O", 0.884, 0.393, 0.3716], ["Mg", 0.4443, 0.3899, 0.4768], ["Mg", 0.1417, 0.3158, 0.4949], ["O", 0.024, 0.0112, 0.2983], ["O", 0.4958, 0.2548, 0.7637], ["Mg", 0.0758, 0.8231, 0.5741], ["Mg", 0.446, 0.5786, 0.5881], ["Zr", 0.1045, 0.4013, 0.3803], ["Zr", 0.825, 0.6955, 0.4878], ["O", 0.3367, 0.8021, 0.3175], ["O", 0.5322, 0.7811, 0.5608], ["Zr", 0.6277, 0.9536, 0.6143], ["Mg", 0.1409, 0.5897, 0.7918], ["Zr", 0.4657, 0.8548, 0.8304], ["O", 0.1808, 0.0425, 0.754], ["Mg", 0.3312, 0.6077, 0.4561], ["Zr", 0.1543, 0.3858, 0.7027], ["O", 0.7792, 0.822, 0.3363], ["O", 0.9975, 0.3317, 0.5499], ["O", 0.6576, 0.2706, 0.4417], ["Mg", 0.363, 0.8569, 0.405], ["O", 0.6265, 0.9734, 0.7793], ["O", 0.5607, 0.4314, 0.4048], ["O", 0.497, 0.0384, 0.3753], ["O", 0.2695, 0.4188, 0.4346], ["O", 0.3765, 0.1789, 0.4525], ["O", 0.055, 0.3941, 0.7759], ["Zr", 0.5055, 0.9903, 0.2978], ["Mg", 0.487, 0.2156, 0.3883], ["Mg", 0.3137, 0.6065, 0.2991], ["O", 0.6749, 0.2075, 0.3115], ["O", 0.2228, 0.6327, 0.5188], ["Zr", 0.5512, 0.1114, 0.7455], ["O", 0.1624, 0.3343, 0.6245], ["O", 0.9219, 0.788, 0.678], ["O", 0.8808, 0.7835, 0.5628], ["Mg", 0.3897, 0.8224, 0.5275], ["O", 0.6356, 0.5451, 0.509], ["Zr", 0.792, 0.0456, 0.7268], ["O", 0.3538, 0.9408, 0.4774], ["Mg", 0.3408, 0.7585, 0.6913], ["O", 0.5395, 0.4891, 0.6259], ["Zr", 0.9695, 0.8405, 0.3524], ["O", 0.0476, 0.6461, 0.6011], ["O", 0.6097, 0.4998, 0.2863], ["O", 0.0078, 0.1851, 0.7082], ["O", 0.8716, 0.9365, 0.7544], ["O", 0.0795, 0.045, 0.4001], ["O", 0.2412, 0.0089, 0.575], ["O", 0.6998, 0.8621, 0.6711], ["O", 0.012, 0.448, 0.6653], ["Mg", 0.6248, 0.4267, 0.5705], ["Mg", 0.9213, 0.0706, 0.4255], ["Mg", 0.1892, 0.8788, 0.7505], ["Mg", 0.1333, 0.6935, 0.3387], ["O", 0.0593, 0.6749, 0.7495], ["Zr", 0.968, 0.6305, 0.678], ["O", 0.7994, 0.9934, 0.5694], ["O", 0.7766, 0.7587, 0.2317], ["O", 0.4962, 0.7929, 0.448], ["O", 0.1237, 0.1276, 0.5086], ["O", 0.6009, 0.571, 0.7407], ["O", 0.7577, 0.0191, 0.3796], ["Mg", 0.8453, 0.8628, 0.6237], ["O", 0.1647, 0.8578, 0.3921], ["Mg", 0.612, 0.7226, 0.2731], ["Mg", 0.0451, 0.0207, 0.7036], ["Mg", 0.5868, 0.3071, 0.2704], ["O", 0.8925, 0.5161, 0.4796], ["O", 0.6373, 0.9248, 0.277], ["O", 0.7969, 0.4299, 0.2466], ["Mg", 0.7125, 0.1688, 0.3887], ["Mg", 0.7868, 0.3083, 0.671], ["Mg", 0.6643, 0.9021, 0.5005], ["O", 0.253, 0.39, 0.3301], ["O", 0.8552, 0.6808, 0.409], ["Zr", 0.1906, 0.9964, 0.4547], ["O", 0.1893, 0.6194, 0.4076], ["O", 0.0353, 0.0488, 0.6166], ["Zr", 0.2508, 0.2137, 0.5834], ["Mg", 0.771, 0.4691, 0.4101], ["Zr", 0.5155, 0.1412, 0.5049], ["O", 0.5172, 0.7045, 0.8326], ["Zr", 0.4379, 0.5488, 0.7824], ["O", 0.3401, 0.2028, 0.6527], ["O", 0.3736, 0.9249, 0.7774], ["O", 0.4841, 0.0007, 0.5741], ["O", 0.474, 0.107, 0.2395], ["O", 0.7048, 0.3043, 0.5539], ["O", 0.7623, 0.2224, 0.7443], ["O", 0.8228, 0.886, 0.47], ["Mg", 0.0911, 0.6595, 0.4668], ["O", 0.2493, 0.6999, 0.8522], ["O", 0.3105, 0.6177, 0.6338], ["O", 0.3202, 0.4109, 0.5394], ["O", 0.5664, 0.2098, 0.6705], ["O", 0.98, 0.2687, 0.4458], ["O", 0.3914, 0.2392, 0.3261], ["Zr", 0.5295, 0.3806, 0.6911], ["Mg", 0.7594, 0.7531, 0.7242], ["O", 0.4263, 0.6256, 0.2391], ["O", 0.5231, 0.9879, 0.8885], ["Zr", 0.4662, 0.4562, 0.3423], ["O", 0.7837, 0.1364, 0.6481], ["Zr", 0.374, 0.0358, 0.6354], ["Mg", 0.1833, 0.1789, 0.3302], ["O", 0.8768, 0.1856, 0.2426], ["O", 0.3067, 0.6112, 0.7474], ["Mg", 0.9493, 0.9794, 0.5361], ["O", 0.6868, 0.0938, 0.4922], ["O", 0.979, 0.2236, 0.3354], ["O", 0.4914, 0.6544, 0.3429], ["O", 0.0605, 0.8123, 0.4948], ["Zr", 0.8364, 0.3091, 0.4994], ["O", 0.7657, 0.4774, 0.678], ["O", 0.2294, 0.8567, 0.6721], ["O", 0.1019, 0.5115, 0.3068], ["Zr", 0.1324, 0.5194, 0.5912], ["Zr", 0.8902, 0.3562, 0.2907], ["Mg", 0.8096, 0.6112, 0.2592], ["Zr", 0.8487, 0.0278, 0.3034], ["O", 0.5012, 0.9533, 0.6786], ["Mg", 0.3068, 0.2194, 0.7799], ["O", 0.3291, 0.3734, 0.7278], ["H", 0.401, 0.0738, 0.213], ["H", 0.4014, 0.5837, 0.2042], ["H", 0.8188, 0.1576, 0.2112], ["H", 0.7962, 0.7922, 0.1958], ["H", 0.3592, 0.3801, 0.8703], ["H", 0.2241, 0.6842, 0.8891], ["H", 0.5926, 0.0211, 0.9163], ["H", 0.9539, 0.3323, 0.7745]]}, "structure_after_r2scan": {"lattice_angstrom": [[11.0, 0.0, 0.0], [-5.5, 9.526, 0.0], [0.0, 0.0, 25.163]], "sites_fractional": [["Mo", 0.2388, 0.7263, 0.0604], ["S", 0.9063, 0.3935, 0.9969], ["S", 0.9071, 0.393, 0.1211], ["Mo", 0.4063, 0.0597, 0.06], ["S", 0.0733, 0.7267, 0.9977], ["S", 0.0712, 0.7261, 0.1221], ["Mo", 0.2395, 0.2264, 0.0591], ["S", 0.9069, 0.8934, 0.9971], ["S", 0.9062, 0.894, 0.1208], ["Mo", 0.4068, 0.5606, 0.0591], ["S", 0.0734, 0.2265, 0.9967], ["S", 0.0732, 0.2266, 0.1212], ["Mo", 0.5717, 0.8925, 0.0594], ["S", 0.2398, 0.5613, 0.9974], ["S", 0.2389, 0.5584, 0.1215], ["Mo", 0.5733, 0.3934, 0.0589], ["S", 0.2402, 0.0594, 0.9975], ["S", 0.2394, 0.0603, 0.1218], ["Mo", 0.7395, 0.7266, 0.059], ["S", 0.4062, 0.3935, 0.997], ["S", 0.4065, 0.3932, 0.1211], ["Mo", 0.907, 0.0605, 0.0589], ["S", 0.5727, 0.7272, 0.9969], ["S", 0.5738, 0.7269, 0.1212], ["Mo", 0.7398, 0.2273, 0.0591], ["S", 0.4035, 0.8916, 0.9984], ["S", 0.4062, 0.8929, 0.1224], ["Mo", 0.9059, 0.5595, 0.0593], ["S", 0.5721, 0.2255, 0.9972], ["S", 0.5743, 0.2282, 0.1215], ["Mo", 0.0731, 0.8934, 0.0595], ["S", 0.7399, 0.56, 0.9969], ["S", 0.739, 0.5596, 0.121], ["Mo", 0.0728, 0.3927, 0.0589], ["S", 0.739, 0.0596, 0.9974], ["S", 0.7395, 0.06, 0.1208], ["O", 0.3304, 0.3611, 0.8331], ["Mg", 0.6239, 0.7951, 0.3854], ["O", 0.4277, 0.2359, 0.5514], ["O", 0.9759, 0.701, 0.3016], ["Mg", 0.9375, 0.1688, 0.6096], ["O", 0.8713, 0.3835, 0.3664], ["Mg", 0.4212, 0.3807, 0.4718], ["Mg", 0.123, 0.3047, 0.4956], ["O", 0.0103, 0.0009, 0.2939], ["O", 0.4769, 0.2425, 0.7632], ["Mg", 0.0527, 0.8082, 0.5725], ["Mg", 0.4269, 0.5668, 0.5873], ["Zr", 0.0976, 0.3971, 0.3813], ["Zr", 0.8057, 0.6806, 0.4848], ["O", 0.3353, 0.7912, 0.3162], ["O", 0.5097, 0.7701, 0.5579], ["Zr", 0.611, 0.9425, 0.6124], ["Mg", 0.1252, 0.5798, 0.7921], ["Zr", 0.4542, 0.8466, 0.833], ["O", 0.1577, 0.0276, 0.7566], ["Mg", 0.3183, 0.6038, 0.457], ["Zr", 0.1301, 0.3675, 0.704], ["O", 0.7714, 0.8159, 0.3313], ["O", 0.9801, 0.3221, 0.5487], ["O", 0.6457, 0.2595, 0.4386], ["Mg", 0.3609, 0.8555, 0.404], ["O", 0.6083, 0.96, 0.7808], ["O", 0.546, 0.4178, 0.3994], ["O", 0.4897, 0.0361, 0.3699], ["O", 0.2537, 0.412, 0.437], ["O", 0.3632, 0.1706, 0.4528], ["O", 0.0349, 0.3821, 0.7775], ["Zr", 0.4996, 0.9787, 0.2941], ["Mg", 0.4666, 0.2025, 0.3868], ["Mg", 0.3128, 0.5948, 0.2987], ["O", 0.6823, 0.1873, 0.3022], ["O", 0.2021, 0.6219, 0.5186], ["Zr", 0.5311, 0.0975, 0.7456], ["O", 0.1412, 0.3238, 0.6254], ["O", 0.9047, 0.7767, 0.6765], ["O", 0.8582, 0.7678, 0.56], ["Mg", 0.3607, 0.812, 0.5325], ["O", 0.6143, 0.5288, 0.5047], ["Zr", 0.7681, 0.029, 0.7253], ["O", 0.341, 0.9307, 0.4768], ["Mg", 0.326, 0.7468, 0.6901], ["O", 0.5216, 0.4776, 0.6253], ["Zr", 0.961, 0.8331, 0.3497], ["O", 0.0294, 0.6363, 0.6023], ["O", 0.6084, 0.4678, 0.2808], ["O", 0.9841, 0.1677, 0.7089], ["O", 0.8452, 0.9187, 0.7536], ["O", 0.0602, 0.0307, 0.3982], ["O", 0.2185, 0.9913, 0.5764], ["O", 0.6803, 0.8475, 0.6685], ["O", 0.9947, 0.4383, 0.6665], ["Mg", 0.6011, 0.414, 0.5682], ["Mg", 0.9059, 0.0604, 0.425], ["Mg", 0.175, 0.8686, 0.7527], ["Mg", 0.13, 0.6887, 0.3364], ["O", 0.0424, 0.665, 0.7505], ["Zr", 0.9497, 0.6179, 0.6794], ["O", 0.7798, 0.9793, 0.5677], ["O", 0.7663, 0.73, 0.2239], ["O", 0.485, 0.7829, 0.4416], ["O", 0.1043, 0.1132, 0.506], ["O", 0.5783, 0.5576, 0.74], ["O", 0.745, 0.0099, 0.377], ["Mg", 0.8285, 0.8509, 0.6216], ["O", 0.1559, 0.8521, 0.3896], ["Mg", 0.6128, 0.7183, 0.2694], ["Mg", 0.023, 0.0039, 0.7056], ["Mg", 0.6062, 0.2935, 0.2592], ["O", 0.8753, 0.5078, 0.4765], ["O", 0.6328, 0.9152, 0.2695], ["O", 0.8091, 0.4206, 0.2387], ["Mg", 0.7049, 0.1656, 0.3831], ["Mg", 0.7671, 0.2963, 0.672], ["Mg", 0.641, 0.8891, 0.4973], ["O", 0.2474, 0.3893, 0.3317], ["O", 0.8399, 0.6728, 0.4054], ["Zr", 0.1758, 0.9873, 0.4531], ["O", 0.1751, 0.61, 0.4068], ["O", 0.0164, 0.0383, 0.6141], ["Zr", 0.2291, 0.1979, 0.584], ["Mg", 0.7572, 0.4588, 0.4059], ["Zr", 0.5014, 0.132, 0.5049], ["O", 0.4937, 0.6883, 0.8333], ["Zr", 0.4164, 0.5353, 0.7817], ["O", 0.3171, 0.1897, 0.6539], ["O", 0.3586, 0.9191, 0.7821], ["O", 0.4664, 0.9911, 0.5748], ["O", 0.4518, 0.0954, 0.2404], ["O", 0.6888, 0.2985, 0.5515], ["O", 0.7417, 0.2074, 0.7444], ["O", 0.8008, 0.8716, 0.4669], ["Mg", 0.0752, 0.6505, 0.4649], ["O", 0.2344, 0.6908, 0.8534], ["O", 0.2949, 0.613, 0.6304], ["O", 0.3021, 0.393, 0.5403], ["O", 0.5476, 0.1997, 0.6703], ["O", 0.9636, 0.2599, 0.4441], ["O", 0.3588, 0.2187, 0.3274], ["Zr", 0.5097, 0.3679, 0.6908], ["Mg", 0.738, 0.7369, 0.7217], ["O", 0.4233, 0.5964, 0.2384], ["O", 0.5327, 0.9775, 0.8935], ["Zr", 0.4593, 0.4373, 0.334], ["O", 0.7652, 0.1259, 0.6467], ["Zr", 0.3568, 0.0269, 0.6355], ["Mg", 0.1599, 0.1729, 0.3292], ["O", 0.8887, 0.1803, 0.2386], ["O", 0.2859, 0.5967, 0.7456], ["Mg", 0.9281, 0.9652, 0.533], ["O", 0.67, 0.0843, 0.4936], ["O", 0.9776, 0.2167, 0.3346], ["O", 0.4941, 0.6404, 0.3383], ["O", 0.0438, 0.8035, 0.4924], ["Zr", 0.8187, 0.2995, 0.4973], ["O", 0.7475, 0.4668, 0.6806], ["O", 0.2192, 0.8506, 0.6749], ["O", 0.1, 0.5064, 0.305], ["Zr", 0.112, 0.5076, 0.592], ["Zr", 0.8984, 0.349, 0.2869], ["Mg", 0.8077, 0.5932, 0.2564], ["Zr", 0.8379, 0.0225, 0.3023], ["O", 0.4899, 0.9438, 0.6797], ["Mg", 0.2878, 0.2056, 0.7808], ["O", 0.3063, 0.3581, 0.7287], ["H", 0.358, 0.082, 0.2401], ["H", 0.3985, 0.5592, 0.2032], ["H", 0.8254, 0.1501, 0.2086], ["H", 0.8489, 0.8197, 0.2177], ["H", 0.3483, 0.37, 0.8706], ["H", 0.2204, 0.6479, 0.8879], ["H", 0.6292, 0.0383, 0.9031], ["H", 0.9336, 0.3203, 0.7774]]}, "definitions": "The barrier for holes is the channel's valence edge less the insulator's, and that for electrons is the insulator's conduction edge less the channel's. By our own rule, the glass's valence edge passes over one filled level for every 20 anions, which in oxides usually puts it 0.2 to 0.7 eV under the highest, and with nitrogen can put it further. Its conduction edge passes over up to as many empty levels that are spread over fewer than ten atoms.", "run_times": ["r²SCAN and HSE06 on the channel in our DFT code, 2 runs (3 to 12 atoms): 8 to 30 s each on 16 vCPUs (AMD EPYC, Intel Xeon).", "melt, quench and vibrations of the glass with PET-MAD, 6 runs (113 atoms): 1,947 to 2,046 s each on 4 vCPUs (AMD EPYC).", "r²SCAN relaxation of the glass in our DFT code, 6 runs (113 atoms): 136 to 338 s each on 16 vCPUs (AMD EPYC, Intel Xeon).", "levels of the glass in our DFT code, once with HSE06 and twice with dielectric-dependent PBE0, 6 runs (113 atoms): 216 to 600 s each on 16 vCPUs (AMD EPYC, Intel Xeon).", "melt and quench of the film with PET-MAD, 16 runs (137 atoms): 1,889 to 3,010 s each on 4 vCPUs (AMD EPYC).", "relaxation of the sheet on the film with PET-MAD and D3, 16 runs (173 atoms): 485 to 681 s each on 4 vCPUs (AMD EPYC).", "r²SCAN+rVV10 relaxation of the stack in our DFT code, 16 runs (173 atoms): 61 to 144 s each on 16 vCPUs (AMD EPYC, Intel Xeon)."]}